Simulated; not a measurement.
{"formula": "CdGeAsP", "space_group": "I2_12_12_1", "property": "band gap", "method": {"name": "HSE06, without phonons or spin–orbit coupling, but for the values that name the coupling", "program": "dft", "known_error": "In our tests on 150 semiconductors to which it gave 1 to 4 eV, HSE06 missed the measured gap by 0.3 eV on average, and was up to about 1 eV too narrow in ionic ones."}, "values": {"band_gap_eV": 1.06, "gap_type": "direct", "valence_top_at": "Γ", "conduction_bottom_at": "Γ", "least_direct_gap_eV": 1.06, "band_gap_with_spin_orbit_eV": 1.03}, "structure": {"cell": {"a": 5.822, "b": 5.905, "c": 11.08}, "sites": [["Cd", "4c", 0, 0.25, 0.1162], ["Ge", "4c", 0, 0.25, 0.622], ["As", "4a", 0.2748, 0, 0.25], ["P", "4b", 0.25, 0.5369, 0]], "relaxed_in": "r²SCAN", "starting_structure": "a calculated one from the Materials Project"}, "ground_state": {"method": "r²SCAN", "program": "dft", "energy_above_hull_meV_per_atom": 6, "band_gap_eV": 0.67, "magnetic_order": "none"}, "notes_on_the_results": {"notes": ["The gap with spin–orbit coupling is HSE06's, less the 0.03 eV that the coupling takes from the gap in r²SCAN on this structure."]}, "run_times": {"this_property": ["HSE06 single point with band energies (8 atoms, 75 k-points, bands at 3 k-points): 57 s on 16 vCPUs (AMD EPYC).", "r²SCAN+SOC single point with band energies (8 atoms, 75 k-points, with a search for the band edges): 92 s on 16 vCPUs (AMD EPYC).", "Together these used 40 vCPU-minutes.", "Of these, the runs added for a study of the band edges with spin–orbit coupling used 25 vCPU-minutes."]}}